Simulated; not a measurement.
{"formula": "CdCO3", "space_group": "R-3c", "property": "electronic permittivity and Born charges", "method": {"name": "HSE06 perturbation theory, with the ions held, on the structure from r²SCAN", "program": "dft", "known_error": "In our tests of HSE06 on 19 crystals without moments, the electronic permittivity was typically 2% from the measured one, and at worst 35% too low."}, "notes": ["The indices and the reflectance, at normal incidence, hold well below the gap and above the vibrations, and the polarisability is by Clausius and Mossotti's relation. A single permittivity is a mean over directions, and the single index and the reflectance follow from the mean electronic permittivity. The principal indices are listed lowest first, and the birefringence is their spread.", "Tensors have x along a and y in the plane of a and b, and a Born tensor is that of the atom at its site's listed position, with a row for each direction of the field.", "The structure's stability wasn't tested in HSE06.", "The remaining notes are on the crystal's structure and ground state.", "The gap in r²SCAN is typically 20 to 30% too narrow, by our tests."], "structure": {"cell": {"a": 4.944, "c": 16.296}, "sites": [["Cd", "6b", 0, 0, 0], ["C", "6a", 0, 0, 0.25], ["O", "18e", 0.2601, 0, 0.25]], "relaxed_in": "r²SCAN", "starting_structure": "a measured one from the Crystallography Open Database"}, "values": {"electronic_permittivity": 3.0, "refractive_index": 1.73, "principal_refractive_indices": [1.592, 1.798, 1.798], "birefringence": 0.206, "reflectance_below_the_gap": 0.072, "electronic_polarisability_Å3_per_formula_unit": 5.49, "electronic_permittivity_tensor": [[3.23, 0, 0], [0, 3.23, 0], [0, 0, 2.53]], "born_charges_e": [{"site": "Cd", "mean": 2.56, "tensor": [[2.62, 0.18, 0], [-0.18, 2.62, 0], [0, 0, 2.44]]}, {"site": "C", "mean": 2.38, "tensor": [[3.44, 0, 0], [0, 3.44, 0], [0, 0, 0.27]]}, {"site": "O", "mean": -1.65, "tensor": [[-2.8, 0, 0], [0, -1.24, -0.28], [0, -0.22, -0.9]]}]}, "measured": ["The measured refractive index is 1.605, for light polarised along c (quoted on the web site sshade.eu).", "The measured refractive index is 1.83, for light polarised in the basal plane (quoted on the web site sshade.eu).", "An index that is measured with visible or near-infrared light lies above its long-wavelength limit, and the more so the nearer the light is to the gap.", "Measured: refractive index 1.612 (otavite, calcite type, at 589 nm, along c).", "Measured: refractive index 1.828 (calcite type, at 589 nm, in the basal plane)."], "ground_state": {"method": "r²SCAN", "program": "dft", "energy_above_hull_meV_per_atom": 0, "magnetic_order": "none"}, "run_times": {"this_property": ["HSE06 single point (10 atoms, 25 k-points): 6 s on 16 vCPUs (AMD EPYC).", "HSE06 DFPT permittivity and Born charges with their ground state (10 atoms, 25 k-points, further k-points of its own for the field's response): 13 s on 16 vCPUs (AMD EPYC).", "Together these used 5.1 vCPU-minutes."]}}